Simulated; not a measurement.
{"formula": "LiCrP2O7", "space_group": "P2_1", "property": "piezoelectric response", "method": {"name": "r²SCAN+U (U = 1 eV on Cr), from the Berry phases and stresses of strained cells, the Born charges and the vibrations at Γ, at 0 K, with those charges from Berry phases, and with the electronic permittivity in HSE06, in its magnetic order", "program": "dft", "known_error": "In our tests of r²SCAN on three crystals like wurtzite, d₃₃ was 2 to 20% from the measured one, and a soft crystal's coefficients, or those whose electrons' and atoms' parts largely cancel, can be much further off; none of those tests was on a magnet."}, "notes": ["Perturbation theory here doesn't take r²SCAN with spin, so the electronic permittivity, on which k² and g rest in part, is HSE06's. In our tests HSE06's electronic permittivity was 5% below the measured one in MnO, and 7 to 25% below PBEsol+U's in four oxides.", "The coefficients are the independent ones of one domain, in Voigt's notation, with x along a and y in the plane of a and b. e is for a held strain, and d for a free crystal. Both change sign in the inverted crystal.", "The remaining notes are on the crystal's structure and ground state.", "In our tests on oxides, the gap in r²SCAN with a U missed measured ones by 0.5 eV on average, and was about as often too wide as too narrow.", "r²SCAN+U can choose the wrong magnetic order, or give one to a crystal that really has none."], "caution": "Some of these results are doubtful; see the notes after them.", "values": {"largest_longitudinal_e_C_per_m2": 0.34, "largest_longitudinal_d_pC_per_N": 2.4, "largest_shear_d_pC_per_N": 3.5, "size_of_hydrostatic_d_pC_per_N": 3.5, "largest_longitudinal_g_mV_m_per_N": 43.7, "largest_thickness_coupling_k2_percent": 1.5, "largest_shear_thickness_coupling_k2_percent": 1.3, "largest_clamped_film_e31f_C_per_m2": 0.24, "largest_harvesting_figure_GPa": 1.1, "e_C_per_m2": {"e14": 0.09, "e16": 0.11, "e21": 0.2, "e22": 0.23, "e23": 0.33, "e25": -0.01, "e34": 0.2, "e36": -0.03}, "d_pC_per_N": {"d14": 1.7, "d16": 1.7, "d21": 0.6, "d22": 0.9, "d23": 2.0, "d25": 1.6, "d34": 2.9, "d36": 0.2}, "elastic_constants_GPa": {"C11": 164, "C12": 47.1, "C13": 54.4, "C22": 134, "C23": 59.4, "C33": 143, "C44": 70.6, "C55": 49.1, "C66": 78.2, "C15": -29.0, "C25": -26.0, "C35": -24.9, "C46": -16.5}}, "structure": {"cell": {"a": 4.791, "b": 8.01, "c": 6.94, "beta": 108.9}, "sites": [["Li", "2a", 0.1782, 0, 0.1754], ["Cr", "2a", 0.2161, 0.3645, 0.2287], ["P", "2a", 0.2082, 0.0812, 0.5852], ["P", "2a", 0.4021, 0.6847, 0.0219], ["O", "2a", 0.0629, 0.5431, 0.3573], ["O", "2a", 0.1313, 0.1712, 0.3819], ["O", "2a", 0.1854, 0.8291, 0.9776], ["O", "2a", 0.2492, 0.5165, 0.0111], ["O", "2a", 0.3944, 0.9273, 0.5864], ["O", "2a", 0.3952, 0.183, 0.1067], ["O", "2a", 0.4022, 0.2159, 0.7463]], "relaxed_in": "r²SCAN+U (U = 1 eV on Cr)", "starting_structure": "a measured one from the Crystallography Open Database"}, "ground_state": {"method": "r²SCAN+U", "program": "dft", "energy_above_hull_meV_per_atom": 0, "magnetic_order": "ferromagnetic", "kind_of_order_is_decided_in_this_method": false}, "notes_on_the_results": {"notes": ["The longitudinal e is largest in size along (x, y, z) = (0.10, 0.69, 0.71), at +0.34 C/m². Of that, −0.20 comes from the electrons with the atoms held, and +0.54 from the atoms' shifts.", "A plate's most nearly longitudinal thickness vibration has a coupling k² of up to 1.5%, with the plate's normal along (x, y, z) = (0.36, 0.68, 0.64). Along it, the static permittivity with the cell held is 6.2, and the stiffness against stretching is 133 GPa. A shear thickness vibration's k² is up to 1.3%, with the normal along (x, y, z) = (0.39, 0.00, 0.92). Its motion is along (x, y, z) = (0.00, 1.00, 0.00), with an e of 0.21 C/m² in size and a stiffness at zero field of 59.8 GPa. The static permittivity along that normal is 6.4.", "In a film that its substrate holds in the plane, the transverse coefficient e₃₁,f, which is the charge on its faces for a stretch in the plane, is up to 0.24 C/m² in size, with the film's normal along b. With that normal, e₃₁,f is +0.24 C/m² for a stretch along (x, y, z) = (0.26, 0.00, 0.97), against +0.11 for one across that. Of the +0.24, −0.21 comes from the electrons with the atoms held, and +0.45 from the atoms' shifts, to which the vibration at 1065 cm⁻¹ (65% O and 35% P, by kinetic energy) gives +0.28. The harvesting figure e₃₁,f²/ε is up to 1.1 GPa, with the normal along b, where the film's relative permittivity is 5.9.", "In size, the largest longitudinal d is 2.4 pC/N, along (x, y, z) = (0.35, 0.63, 0.69). The largest voltage coefficient g of a plate with electrodes on its faces, which is d over the free crystal's permittivity, both along its normal, is 43.7 mV m/N, along (x, y, z) = (0.34, 0.64, 0.69). The largest shear coefficient of any cut is 3.5 pC/N in size, with the field along (x, y, z) = (0.49, 0.00, 0.87), and the shear in a plane that contains the field. The hydrostatic coefficient, which is the polarisation that an equal pressure on all sides gives, is 3.5 pC/N in size. For a field along the polar axis, in whichever sense gives the larger result, the least of the three principal strain coefficients is 0.2 pC/N. That is no further from zero than its error of 0.8 pC/N, so its sign isn't settled.", "For comparison, the crystal was relaxed again and calculated wholly in PBEsol, with a U of 2.8 eV on Cr. Its volume there is 0.4% larger. Its gap on the k-mesh is then 2.57 eV. That gives a largest longitudinal e of 0.36 C/m² and d of 2.8 pC/N. That relaxation, and any run in PBEsol with phonons or Berry phases, count in this record's times, but not in its values.", "The remaining notes are on the crystal's structure and ground state.", "The magnetic order is undecided, since the lowest states are too close to rank with confidence.", "The gap depends on the order: in r²SCAN+U and on the same k-points, another state, with opposed spins and no net moment, has a gap that is 0.31 eV wider."]}, "run_times": {"this_property": ["r²SCAN+U finite-difference Γ-point phonons with their ground state (22 atoms, 40 k-points, spin-polarised): 7.3 min on 16 vCPUs (AMD EPYC).", "r²SCAN+U single point with Berry-phase polarisation, 76 runs (22 atoms, spin-polarised): from 13 s (60 k-points) to 25 s (72 k-points) on 16 vCPUs (AMD EPYC), summing to 22 min.", "HSE06 single point (22 atoms, 12 k-points, spin-polarised): 35 s on 16 vCPUs (AMD EPYC).", "HSE06 DFPT permittivity and Born charges with their ground state (22 atoms, 12 k-points, further k-points of its own for the field's response, spin-polarised): 4.4 min on 16 vCPUs (AMD EPYC).", "PBEsol+U single point (22 atoms, 40 k-points, spin-polarised): 31 s on 4 vCPUs (AMD EPYC).", "PBEsol+U single point (22 atoms, 144 k-points, spin-polarised): 23 s on 16 vCPUs (AMD EPYC).", "PBEsol+U relaxation (22 atoms, 40 k-points, spin-polarised, 7 steps): 18 s on 16 vCPUs (AMD EPYC).", "PBEsol+U single point with band energies, 3 runs (22 atoms, 144 k-points, spin-polarised): from 25 s (bands at 42 k-points) to 38 s (bands at 109 k-points) on 16 vCPUs (AMD EPYC), summing to 94 s.", "PBEsol+U DFPT Γ-point phonons, permittivity and Born charges with their ground state (22 atoms, 60 k-points, further k-points of its own for the field's response, spin-polarised): 2.8 min on 16 vCPUs (AMD EPYC).", "PBEsol+U single point with Berry-phase polarisation, 5 runs (22 atoms, 72 k-points, spin-polarised): 32 to 37 s each on 4 vCPUs (AMD EPYC), summing to 2.9 min.", "PBEsol+U single point with Berry-phase polarisation, 4 runs (22 atoms, 72 k-points, spin-polarised): 14 to 16 s each on 16 vCPUs (AMD EPYC), summing to 61 s.", "Together these used 11 vCPU-hours."]}}